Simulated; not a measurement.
{"title": "Zn(C₂H₅)₂(g) → ZnC₂H₅* + C₂H₅*, at an adatom and the nearest rest atom (bare Ga and bare Ga) on GaN(0001)-2×2 with Ga adatoms", "sort": "dissociative adsorption", "process": "epitaxy on GaN from the vapour, or its doping, pretreatment or contamination", "equation": "Zn(C₂H₅)₂(g) → ZnC₂H₅* + C₂H₅*", "surface": "GaN(0001)-2×2 with Ga adatoms: the face that ends in Ga, with one adatom over a second-layer atom (the T4 site) and one rest atom in each 2×2 unit. It is clean. The site is an adatom and the nearest rest atom (Ga and Ga), which are bare. In the equation, * marks a group on the surface.", "molecules": ["diethylzinc"], "series": [{"series": "dissociative adsorption, as the reaction changes (crystal: GaN; face: (0001)-2×2 with metal adatoms; cover of the other sites: none; at an adatom and the nearest rest atom (bare Ga and bare Ga))", "what_changes": "the reaction", "here": "Zn(C₂H₅)₂(g) → ZnC₂H₅* + C₂H₅*"}, {"series": "dissociative adsorption, as the crystal changes (reaction: Zn(C₂H₅)₂(g) → ZnC₂H₅* + C₂H₅*; face: (0001)-2×2 with metal adatoms; cover of the other sites: none; site: an adatom and the nearest rest atom)", "what_changes": "the crystal", "here": "GaN, at an adatom and the nearest rest atom (bare Ga and bare Ga)"}, {"series": "dissociative adsorption, as the face changes (reaction: Zn(C₂H₅)₂(g) → ZnC₂H₅* + C₂H₅*; crystal: GaN; cover of the other sites: none)", "what_changes": "the face", "here": "(0001)-2×2 with metal adatoms, at an adatom and the nearest rest atom (bare Ga and bare Ga)"}], "method": {"slab": "The slab has 8 atomic layers, and was built at the bulk's r²SCAN+rVV10 lattice constants. Its lowest two layers are held, as is the underside's ending of H on three dangling bonds in four and BF₃ on the fourth. The top's reconstruction and cover were chosen, and weren't tested against others. For this record DFT relaxed all but the 45 held atoms of the slab's 120 (Ga₅₁B₃N₄₈H₉F₉), in a periodic cell of 11.01 by 11.01 Å at 120° (1.05 nm²) that is 30 Å high.", "dft": "Plane-wave PAW DFT in our DFT code, with a cutoff of 570 eV (around which the plane waves fade out), a 2×2 mesh of k-points shifted from Γ by 0.5 and 0.5 of a step, Gaussian smearing of 0.02 eV and a dipole correction. Each gas is one molecule in a box, at the same cutoff. Structures were converged on r²SCAN+rVV10's own forces, to 0.03 eV/Å unless a doubt says otherwise, by our optimiser, in which a learned potential only chooses the next point. Each energy is then a single point with a search for lower electronic states, magnetic ones included. The values in HSE06-D3(BJ), rev-vdW-DF2, RPBE and ωB97M-V are such single points on r²SCAN+rVV10's structures, and not those methods' own minima or saddles. RPBE has no dispersion term, so can put a state that dispersion binds, as it does a large adsorbed molecule, far too high.", "search": "Paths were searched with the potential PET-MAD (PET-MAD-S 1.6, learned from r²SCAN without spin), with D3(BJ) added. From 2 choices of reacting atoms it relaxed 112 poses with the bonds half made, tried to climb from 19 of them to saddles, and drove the bonds from 26 other starts, and found 8 paths, repeats included. The choices were of these sorts: ZnC₂H₅ goes to the Ga adatom and C₂H₅ to the Ga rest atom; ZnC₂H₅ goes to the Ga rest atom and C₂H₅ to the Ga adatom. 4 of the lowest paths were then tried in DFT. The record gives one that runs downhill from the gas if there is one, and otherwise the lowest, preferring those without side reactions. A lower path, or another reaction altogether, may exist. Any barrier between the gas and the path's start wasn't searched for in DFT.", "warnings": "The optimiser's points go through the program's interface for dynamics, which can warn of a trajectory's energy whenever the search jumps to an unrelated structure. A real change of electronic state at a given structure shows against its single point, and is then listed as a doubt."}, "known_errors": ["This sort of step missed our check against measurements. Against 3 measured activation energies of hydrides' and HCl's sticking on Si(001) and Ge(001), with zero-point terms added and the lowest of our mechanisms for each, r²SCAN+rVV10 was off by 0.33 eV on average (98% of their mean size), and too low in each. On the same structures the error was 0.26 eV (77%) in HSE06-D3(BJ), 0.21 eV (62%) in rev-vdW-DF2, 0.19 eV (57%) in RPBE. An apparent activation energy of sticking is only a rough measure of the saddle's energy from the gas.", "In 94 random steps of this kind, a second search with two to four times the tries found a path more than 0.1 eV lower, or one with no barrier, in 6, where barriers averaged 1.0 eV. Six slower ones hadn't ended, and neither search can find a mechanism that wasn't among its routes.", "On our structures, mostly of non-metals, VASP's single points repeated 133 of r²SCAN+rVV10's barriers to 0.008 eV on average (1% of their mean size), and 159 reaction energies to 0.012 eV (1%). A finer k-mesh moved such values by under 0.01 eV on average (under 1%), and by 0.17 eV at most.", "Energies are electronic ones, extrapolated to no smearing, with no zero-point, thermal or entropy terms and no spin–orbit coupling. They hold for this slab and coverage, and the slab's size wasn't varied for this case."], "doubts": ["Some of these results are doubtful; see the notes after them."], "reacting_bonds": {"site_and_mechanism": "ZnC₂H₅ goes to the Ga rest atom and C₂H₅ to the Ga adatom", "bonds_to_form": ["Zn121–Ga3", "C122–Ga119"], "bonds_to_break": ["Zn121–C122"]}, "outcome": "No barrier was found along this path. DFT followed it downhill to the reacted state. It starts 0.19 eV below the reactants apart, with the gas's nearest atom 3.5 Å from one of the surface's.", "values": [{"quantity": "barrier from the path's start to its end", "definition": "No saddle was found, in r²SCAN+rVV10. The other methods didn't test that.", "eV": {"r²SCAN+rVV10": 0.0}}, {"quantity": "reaction energy, with further reactions", "definition": "The energy of the path's end less that of the reactants apart. It's negative where the step releases energy. The product is the minimum in which this path ends, and may not be the lowest. It isn't that of the equation as written, since other bonds have changed too (in the path's end, Ga119–Zn121 formed).", "eV": {"r²SCAN+rVV10": -2.15, "HSE06-D3(BJ)": -2.27, "rev-vdW-DF2": -1.66, "RPBE": -0.54, "ωB97M-V": -2.07}, "agreement": "The slab's 4 methods with dispersion agree on the sign, and span 0.61 eV, or 28% of r²SCAN+rVV10's value. RPBE, without dispersion, has the same sign as r²SCAN+rVV10."}], "states": {"about": "All of these are r²SCAN+rVV10's, unless a key names another method. An atom's number is its place in the cell, and a bonded neighbour is any atom within about 1.3 times the sum of the covalent radii, which at a saddle can be a mere contact. Energies count from the surface before the step, with any arriving gas far away. A slab's gap and edges are those of the whole thin slab at its k-points, surface states and underside included, so they aren't the material's own. Those points omit Γ, so they can overstate even the slab's gap, and serve only to compare states. Where a molecule has no bound empty level, its LUMO is a state of its box. The dipole is the whole cell's, and is positive where its positive end is on top.", "in_order": [{"state": "the surface before the step", "is": "a minimum", "bonded_neighbours_Å": {"Ga3": "N17 1.89, N13 1.89, N15 1.89", "Ga119": "Ga4 2.45, Ga6 2.45, Ga1 2.45"}, "bader_charges_e": {"Ga3": 1.59, "Ga119": 0.02}, "gap_eV": {"r²SCAN+rVV10": 1.21, "HSE06-D3(BJ)": 1.7}, "band_edges_from_the_vacuum_eV": {"r²SCAN+rVV10": {"highest_filled": -4.92, "lowest_empty": -3.71}, "HSE06-D3(BJ)": {"highest_filled": -5.01, "lowest_empty": -3.32}}, "dipole_e_Å": 1.11}, {"state": "the arriving gas", "is": "a molecule of ZnC₄H₁₀", "lengths_Å": {"Zn121–C122": 1.93}, "bonded_neighbours_Å": {"Zn121": "C122 1.93, C129 1.93", "C122": "H128 1.10, H127 1.10, C123 1.53, Zn121 1.93"}, "bader_charges_e": {"Zn121": 0.78, "C122": -0.31}, "homo_lumo_gap_eV": {"r²SCAN+rVV10": 5.11, "HSE06-D3(BJ)": 5.47}}, {"state": "the path's start", "is": "no minimum, but the point from which DFT's free relaxation began, as the potential's search placed it", "energy_eV": -0.19, "lengths_Å": {"Zn121–Ga3": 6.19, "C122–Ga119": 5.4, "Zn121–C122": 1.93}}, {"state": "the path's end", "is": "a minimum", "energy_eV": -2.15, "lengths_Å": {"Zn121–Ga3": 2.66, "C122–Ga119": 2.0, "Zn121–C122": 3.37}, "bonded_neighbours_Å": {"Ga3": "N15 1.94, N17 1.96, N13 1.96, C129 2.26", "Ga119": "C122 2.00, Ga4 2.44, Ga6 2.73, Zn121 2.44", "Zn121": "C129 2.08, C130 2.43, Ga119 2.44, Ga1 2.46, Ga6 2.67", "C122": "H127 1.09, H128 1.09, C123 1.53, Ga119 2.00"}, "bader_charges_e": {"Ga3": 1.57, "Ga119": 0.36, "Zn121": 0.26, "C122": -0.33, "sum over the atoms from the gas": -0.56}, "gap_eV": {"r²SCAN+rVV10": 1.32, "HSE06-D3(BJ)": 1.81}, "dipole_e_Å": 1.48, "other_bonds_since_the_reactants": "Ga1–Zn121, Ga3–C129, Ga6–Zn121, Ga119–Zn121 and Zn121–C130 formed, and Ga1–Ga119 parted"}]}, "structures": {"about": "Positions in Å of the reacting groups and the atoms that hold them, with the vacuum along +z. The slab is periodic in its plane, so two bonded atoms may be printed a cell apart. The minima and saddles are r²SCAN+rVV10's.", "the path's start": "Ga1 3.68 0.03 16.55; Ga3 0.91 1.59 16.13; Ga4 6.39 1.59 16.56; Ga6 3.68 3.15 16.55; N13 1.85 -0.02 15.80; N15 -0.95 1.59 15.80; N17 1.85 3.20 15.80; Ga119 4.58 1.59 18.21; Zn121 2.31 0.73 22.09; C122 3.62 -0.08 23.26; C123 3.13 -0.21 24.71; H124 3.88 -0.67 25.36; H125 2.88 0.76 25.14; H126 2.23 -0.82 24.77; H127 3.89 -1.06 22.86; H128 4.54 0.52 23.23; C129 0.86 1.55 21.11; C130 -0.31 1.89 22.05; H131 -1.15 2.35 21.52; H132 -0.70 1.00 22.55; H133 -0.01 2.59 22.83; H134 1.22 2.45 20.60; H135 0.53 0.87 20.32", "the path's end": "Ga1 3.72 0.04 16.43; Ga3 0.92 1.58 16.46; Ga4 6.34 1.60 16.50; Ga6 3.73 3.12 16.54; N13 1.84 -0.02 15.79; N15 -0.92 1.59 15.84; N17 1.86 3.18 15.84; Ga119 5.15 2.01 18.59; Zn121 2.82 1.35 18.31; C122 5.16 2.21 20.57; C123 4.41 3.45 21.04; H124 4.47 3.58 22.13; H125 4.80 4.36 20.58; H126 3.34 3.41 20.78; H127 4.76 1.30 21.04; H128 6.22 2.27 20.85; C129 0.79 1.64 18.71; C130 1.14 0.83 19.99; H131 0.42 1.06 20.77; H132 1.13 -0.25 19.80; H133 2.13 1.07 20.43; H134 0.74 2.70 18.93; H135 -0.22 1.32 18.45"}, "notes_on_the_results": {"doubts": ["At the path's end both halves lie nearest to Ga119, for the atoms' sizes. So one hasn't wholly moved to its own site, and the way on to there wasn't calculated.", "By the path's end, Ga119–Zn121 formed too. The equation doesn't show that, and the energies include it."]}, "run_times": ["relaxations with the learned potential PET-MAD and D3(BJ) (120 atoms): 30 s on 8 vCPUs (Intel Xeon).", "search for the step's paths with the learned potential PET-MAD and D3(BJ) (135 atoms): 8,108 s on 16 vCPUs (AMD EPYC).", "r²SCAN+rVV10 relaxation in our DFT code, with the learned potential PET-MAD choosing the steps, 6 runs (120 to 135 atoms): 143 to 1,109 s each on 16 vCPUs (AMD EPYC, Intel Xeon).", "r²SCAN+rVV10 single point in our DFT code, with a search for lower electronic states, 8 runs (120 to 135 atoms): 266 to 625 s each on 16 vCPUs (AMD EPYC, AMD EPYC 9755, Intel Xeon).", "r²SCAN+rVV10 relaxation of a molecule in our DFT code, with the learned potential PET-MAD choosing the steps (15 atoms): 122 s on 8 vCPUs (Intel Xeon).", "r²SCAN+rVV10 single point of a molecule in our DFT code, with a search for lower electronic states (15 atoms): 101 s on 8 vCPUs (Intel Xeon).", "r²SCAN+rVV10 search for saddles and their ends in our DFT code, with the learned potential PET-MAD choosing the steps (135 atoms): 5,646 s on 16 vCPUs (AMD EPYC).", "rev-vdW-DF2 single point of a molecule in our DFT code, with a search for lower electronic states (15 atoms): 22 s on 8 vCPUs (AMD EPYC).", "RPBE single point of a molecule in our DFT code, with a search for lower electronic states (15 atoms): 12 s on 8 vCPUs (AMD EPYC).", "HSE06-D3(BJ) single point of a molecule in our DFT code, with a search for lower electronic states (15 atoms): 31 s on 8 vCPUs (AMD EPYC).", "ωB97M-V single point of a molecule in our DFT code, with a search for lower electronic states (15 atoms): 198 s on 8 vCPUs (AMD EPYC).", "rev-vdW-DF2 single point in our DFT code, with a search for lower electronic states, 2 runs (120 to 135 atoms): 217 to 226 s each on 16 vCPUs (AMD EPYC, Intel Xeon).", "RPBE single point in our DFT code, with a search for lower electronic states, 2 runs (120 to 135 atoms): 245 to 295 s each on 16 vCPUs (AMD EPYC, Intel Xeon).", "HSE06-D3(BJ) single point in our DFT code, with a search for lower electronic states (120 atoms): 26 s on one H200.", "ωB97M-V single point in our DFT code, with a search for lower electronic states (120 atoms): 5,500 s on 16 vCPUs (Intel Xeon 6975P-C).", "HSE06-D3(BJ) single point in our DFT code, with a search for lower electronic states (135 atoms): 39 s on one H100.", "ωB97M-V single point in our DFT code, with a search for lower electronic states (135 atoms): 80 s on one H100.", "r²SCAN+rVV10 force constants by finite differences in our DFT code, 2 runs (120 to 135 atoms): 1,445 to 3,097 s each on 16 vCPUs (AMD EPYC).", "r²SCAN+rVV10 force constants by finite differences in our DFT code (15 atoms): 327 s on 8 vCPUs (Intel Xeon).", "search for the lowest product with the learned potential PET-MAD and D3(BJ) (135 atoms): 388 s on 16 vCPUs (Intel Xeon)."]}